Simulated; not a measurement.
{"formula": "WCrIr6", "space_group": "P-6m2", "property": "magnetocrystalline anisotropy and orbital moments", "method": {"name": "r²SCAN with spin–orbit coupling, in the projected form, by second variation, summed by tetrahedra", "program": "dft", "known_error": "On 20 ferromagnetic metals in our tests, given their measured structures and orders, it had the measured easy direction for 16 and the anisotropy constant within a factor of two for 10, but another order can reverse its sign. r²SCAN has no unique form for spins that can tilt. On 60 random magnets with small cells, in the DFT code but with smearing, older PAW data and coarser k-meshes, the spin–orbit part in its multicollinear form, which we trust less, differed from the projected form's by a median of 21%, and had the other sign for 6. In the projected form, second variation came within 10% of self-consistent runs for 56 of the 58 of those that had both."}, "notes": ["With so heavy an element, second variation can be a third off a self-consistent result.", "The anisotropy is for 0 K, and includes the dipolar energy. We haven't tested the orbital moments against measurements.", "An element's sites are numbered as they come in the structure.", "The remaining notes are on the crystal's structure and ground state.", "r²SCAN puts the magnetic metals Cr, Fe and Co too low in energy beside many of their compounds, so one that has been made can seem unstable, most of all where that element is among its competing phases.", "r²SCAN can give a metal moments that are too large, or that the real one lacks, and can choose the wrong order."], "structure": {"cell": {"a": 5.468, "c": 4.367}, "sites": [["W", "1a", 0, 0, 0], ["Cr", "1d", "1/3", "2/3", 0.5], ["Ir", "3j", 0.499, 0.501, 0], ["Ir", "3k", 0.8322, 0.1678, 0.5]], "relaxed_in": "r²SCAN", "starting_structure": "a calculated one from the Open Quantum Materials Database"}, "values": {"anisotropy_constant_MJ_per_m3": -4.34, "anisotropy_energy_meV_per_magnetic_atom": -3.1, "easy_plane_at_right_angles_to": "c", "direction_is_clear_of_the_k_point_error": true, "spin_magnetisation_T": 0.15, "orbital_moments_μB": {"spins along c": {"W": -0.012, "Cr": 0.092, "Ir1": 0.031, "Ir2": 0.036}, "spins along a": {"W": -0.003, "Cr": 0.118, "Ir1": 0.058, "Ir2": 0.022}}}, "ground_state": {"method": "r²SCAN", "program": "dft", "energy_above_hull_meV_per_atom": 18, "magnetic_order": "ferromagnetic"}, "notes_on_the_results": {"notes": ["Spin–orbit coupling is added to the collinear state by second variation. In r²SCAN the spin moments within atomic spheres are W 0.03, Cr 2.33, Ir1 −0.18, Ir2 −0.11 μB.", "The spins lie in the plane at right angles to c. Along c they cost 3.06 meV per magnetic atom more, so K = −4.34 MJ/m³, to within about 0.24 from the k-points and how they are summed.", "In meV per magnetic atom, the energy along a less that along c is made of −2.94 from spin–orbit coupling in second variation with smearing, −0.12 from removing the smearing and +0.00 from the dipolar fields between the atoms (without a sample's shape). Half the change in each element's spin–orbit energy is W +0.87, Cr +0.15, Ir −3.59. That splits what two elements cause together equally between them, and would add up to the first part if second order were exact.", "Orbital moments are means over a site's atoms, projected on orthogonalised (Löwdin) atomic orbitals, in second variation, and positive where parallel to the atom's spin.", "The anisotropy field 2|K|/M would be 70.6 T, but no field, magnetic hardness or energy product is given as a value where μ₀M is under 0.2 T.", "The dipolar part is summed over the spin density of the run without spin–orbit coupling. It leaves out each atom's field on itself, taking an atom to be all the points that lie nearest to it.", "In its projected form, r²SCAN sees the spin density only along the direction that is being tested, so a tilt of the spins away from that direction has no exchange field.", "The finest k-mesh has 11,907 points. The directions' energies are summed on it by tetrahedra, which have no smearing but converge more slowly with the k-mesh. The density, the spin and orbital moments and the elements' shares have a Gaussian smearing of 0.1 eV. The PAW data and the cutoff, of 627 eV, are the defaults of the DFT code."]}, "run_times": {"this_property": ["r²SCAN single point (8 atoms, 441 k-points, spin-polarised): 33 s on 4 vCPUs (Intel Xeon).", "NumPy and SciPy, dipolar sum over the spin density: 5 s on 4 vCPUs (Intel Xeon).", "r²SCAN single point with force-theorem magnetic anisotropy, continued from the converged state, 2 runs (8 atoms, 441 k-points, spin-polarised): 4.5 min (3,528-point k-mesh for the non-self-consistent bands) and 9.8 min (11,907-point k-mesh for the non-self-consistent bands) on 4 vCPUs (Intel Xeon).", "Together these used 60 vCPU-minutes."]}}